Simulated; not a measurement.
{"formula": "Bi6MnTe10", "space_group": "R-3m", "property": "phonon spectrum", "method": {"name": "harmonic phonons by finite displacements in r²SCAN+rVV10", "program": "The DFT code for the forces and phonopy 4.13 for the interpolation, with our own scripts for the force constants and sums", "known_error": "In our tests of r²SCAN on magnetic insulators, mostly with a U, the highest optical frequency at Γ, without any longitudinal shift, was typically 1% from the measured one and at worst 35% (17 crystals), and the entropy, which lacks the spins' part, up to 22% too low (4)."}, "notes": ["The force constants are from frozen waves at 4 distinct wavevectors, on a superlattice that is at least 8 Å across.", "The sums over the modes are given whether or not the crystal survives to each temperature, and leave out anharmonicity, thermal expansion and the spins' part.", "An instability between the calculated wavevectors could be missed, as could a weak one to a uniform strain.", "The Debye temperature is that of a Debye spectrum with the same mean frequency, and can lie far from the usual one, which rests on the sound waves.", "The dispersion's lines are in the reciprocal axes of the conventional cell, and run from Γ up to the wave that doubles the primitive cell. A point with * is interpolated, which is least sure for the lowest branches, and can make a real mode imaginary. On a superlattice under 10 Å across, a low mode with * can be off by half or more, as one was in our test of HfVGe. Without the LO–TO splitting, its longitudinal modes may be too low at ζ = 0, and any interpolated point is less sure.", "Wavevectors q are in the reciprocal axes of the conventional cell.", "The vibrations are calculated without spin–orbit coupling, which can shift them with such heavy atoms.", "The remaining notes are on the crystal's structure and ground state.", "The ground state's band edges weren't searched for again with spin–orbit coupling, so its gap with that may be too wide. The ground state's two gaps alone don't show whether spin–orbit coupling has inverted the bands.", "Without spin–orbit coupling, the gap in r²SCAN+rVV10 of a compound of Pb, Bi or Po can be far wider than the real one, as it is in PbTe and Bi₂Te₃.", "With spin–orbit coupling a gap in r²SCAN+rVV10 is usually too narrow, unless the bands are inverted, so it needn't be nearer the real one than the gap without.", "r²SCAN+rVV10 can choose the wrong magnetic order, or give one to a crystal that really has none."], "caution": "Some of these results are doubtful; see the notes after them.", "values": {"has_imaginary_modes": false, "highest_frequency_cm-1": 156, "optical_frequencies_at_gamma_cm-1": [13, 13, 13, 13, 18, 19, 27, 27, 37, 37, 38, 38, 44, 54, 54, 57, 61, 65, 65, 71, 71, 77, 77, 88, 95, 95, 103, 103, 104, 104, 108, 108, 108, 108, 110, 110, 114, 118, 119, 125, 125, 136, 146, 147, 148, 149, 149, 155], "frequencies_at_zone_boundary_cm-1": {"q = (0, 0, 3/2)": [7, 7, 8, 8, 10, 10, 15, 15, 22, 27, 27, 37, 37, 38, 38, 44, 55, 55, 58, 60, 64, 64, 72, 72, 76, 76, 89, 95, 95, 103, 103, 105, 105, 106, 106, 109, 109, 110, 110, 118, 118, 119, 125, 125, 146, 146, 147, 148, 148, 149, 156], "q = (1/2, 0, 1/2)": [31, 32, 37, 38, 41, 41, 44, 47, 51, 51, 52, 52, 57, 57, 58, 64, 66, 71, 71, 72, 77, 78, 81, 81, 87, 88, 93, 96, 99, 100, 101, 101, 102, 103, 104, 104, 105, 107, 109, 110, 111, 114, 116, 121, 122, 123, 126, 128, 133, 134, 150], "q = (0, 1/2, 1)": [31, 32, 37, 38, 41, 41, 44, 47, 51, 51, 52, 52, 56, 57, 58, 64, 66, 71, 71, 72, 77, 78, 80, 81, 87, 88, 94, 96, 98, 101, 101, 101, 102, 102, 104, 104, 104, 107, 109, 110, 111, 114, 116, 121, 122, 123, 126, 128, 133, 134, 150]}, "dispersion_cm-1": {"(ζ, 0, 0)": {"ζ = 0": [0, 0, 0, 13, 13, 13, 13, 18, 19, 27, 27, 37, 37, 38, 38, 44, 54, 54, 57, 61, 65, 65, 71, 71, 77, 77, 87, 95, 95, 103, 103, 104, 104, 108, 108, 108, 108, 110, 110, 114, 118, 119, 125, 125, 136, 146, 147, 148, 149, 149, 155], "ζ = 3/4*": [30, 32, 33, 37, 38, 38, 38, 40, 42, 42, 42, 43, 52, 54, 55, 57, 59, 67, 68, 71, 74, 80, 84, 86, 87, 89, 91, 95, 97, 99, 102, 102, 103, 104, 104, 104, 106, 107, 110, 113, 114, 116, 119, 127, 132, 132, 132, 134, 135, 135, 139], "ζ = 3/2": [31, 32, 37, 38, 41, 41, 44, 47, 51, 51, 52, 52, 56, 57, 58, 64, 66, 71, 71, 72, 77, 78, 80, 81, 87, 88, 94, 96, 98, 101, 101, 101, 102, 102, 104, 104, 104, 107, 109, 110, 111, 114, 116, 121, 122, 123, 126, 128, 133, 134, 150]}, "(ζ, ζ, 0)": {"ζ = 0": [0, 0, 0, 13, 13, 13, 13, 18, 19, 27, 27, 37, 37, 38, 38, 44, 54, 54, 57, 61, 65, 65, 71, 71, 77, 77, 87, 95, 95, 103, 103, 104, 104, 108, 108, 108, 108, 110, 110, 114, 118, 119, 125, 125, 136, 146, 147, 148, 149, 149, 155], "ζ = 1/3*": [40, 41, 41, 42, 45, 45, 49, 51, 54, 54, 54, 54, 67, 67, 69, 69, 70, 80, 80, 80, 80, 91, 91, 93, 93, 93, 93, 95, 95, 99, 101, 102, 102, 103, 103, 105, 105, 106, 106, 106, 106, 108, 108, 118, 119, 119, 119, 119, 121, 132, 132], "ζ = 1/2": [31, 32, 37, 38, 41, 41, 44, 47, 51, 51, 52, 52, 56, 57, 58, 64, 66, 71, 71, 72, 77, 78, 80, 81, 87, 88, 94, 96, 98, 101, 101, 101, 102, 102, 104, 104, 104, 107, 109, 110, 111, 114, 116, 121, 122, 123, 126, 128, 133, 134, 150]}, "(0, 0, ζ)": {"ζ = 0": [0, 0, 0, 13, 13, 13, 13, 18, 19, 27, 27, 37, 37, 38, 38, 44, 54, 54, 57, 61, 65, 65, 71, 71, 77, 77, 87, 95, 95, 103, 103, 104, 104, 108, 108, 108, 108, 110, 110, 114, 118, 119, 125, 125, 136, 146, 147, 148, 149, 149, 155], "ζ = 3/4*": [4, 4, 5, 10, 10, 14, 14, 14, 21, 27, 27, 37, 37, 38, 38, 44, 55, 55, 58, 60, 65, 65, 71, 71, 77, 77, 89, 95, 95, 103, 103, 104, 104, 107, 107, 109, 109, 110, 110, 116, 118, 119, 125, 125, 140, 146, 147, 148, 149, 149, 156], "ζ = 3/2": [7, 7, 8, 8, 10, 10, 15, 15, 22, 27, 27, 37, 37, 38, 38, 44, 55, 55, 58, 60, 64, 64, 72, 72, 76, 76, 89, 95, 95, 103, 103, 105, 105, 106, 106, 109, 109, 110, 110, 118, 118, 119, 125, 125, 146, 146, 147, 148, 148, 149, 156]}}, "density_of_states": {"bin_width_cm-1": 10, "percent_of_modes": [0, 0, 1, 8, 11, 9, 5, 7, 7, 10, 19, 7, 8, 5, 2, 0]}, "mean_frequency_cm-1": 85, "mean_frequency_by_element_cm-1": {"Bi": 69, "Mn": 114, "Te": 91}, "debye_temperature_of_the_mean_frequency_K": 162, "widest_gap_cm-1": 0, "zero_point_energy_meV_per_atom": 15.7, "vibrational_free_energy_meV_per_atom": {"50 K": 14, "100 K": 5, "200 K": -29, "298 K": -75, "600 K": -261, "1000 K": -567}, "vibrational_entropy_J_per_K_mol_atoms": {"50 K": 10.7, "100 K": 23.9, "200 K": 40.0, "298 K": 49.7, "600 K": 67.0, "1000 K": 79.7}, "isochoric_heat_capacity_J_per_K_mol_atoms": {"50 K": 15.5, "100 K": 21.8, "200 K": 24.1, "298 K": 24.6, "600 K": 24.8, "1000 K": 24.9}, "isochoric_specific_heat_at_298_K_J_per_g_K": 0.161, "mean_on_site_force_constant_N_per_m": {"Bi": 73, "Mn": 44, "Te": 68}, "rms_displacement_along_one_axis_at_298_K_Å": {"Bi": 0.119, "Mn": 0.123, "Te": 0.109}, "rms_displacement_along_one_axis_at_0_K_Å": {"Bi": 0.038, "Mn": 0.054, "Te": 0.041}, "rms_displacement_by_axis_at_298_K_Å": {"Bi": {"c": 0.134, "perpendicular to c": 0.111}, "Mn": {"c": 0.135, "perpendicular to c": 0.117}, "Te": {"c": 0.117, "perpendicular to c": 0.104}}}, "structure": {"cell": {"a": 4.361, "c": 104.449}, "sites": [["Bi", "6c", 0, 0, 0.2368], ["Bi", "6c", 0, 0, 0.2984], ["Bi", "6c", 0, 0, 0.4692], ["Mn", "3a", 0, 0, 0], ["Te", "6c", 0, 0, 0.0513], ["Te", "6c", 0, 0, 0.1162], ["Te", "6c", 0, 0, 0.181], ["Te", "6c", 0, 0, 0.348], ["Te", "6c", 0, 0, 0.4133]], "relaxed_in": "r²SCAN+rVV10", "starting_structure": "a guess, made by putting other elements into another crystal's structure, and relaxing or resizing it with learned potentials"}, "ground_state": {"method": "r²SCAN+rVV10", "program": "dft", "energy_above_hull_meV_per_atom": 4, "magnetic_order": "ferromagnetic", "kind_of_order_is_decided_in_this_method": false}, "notes_on_the_results": {"notes": ["No Born charges could be had, so the LO–TO splitting is left out near Γ, and the top of each band of modes may be too low. So may the highest frequency, and any gap between the bands may be too wide or not be real.", "The zone's boundary is listed only where a wave doubles the cell. The softest mode there has 54% of its kinetic energy on Bi and 46% on Te, and moves the atoms mostly perpendicular to c.", "The spectrum has no gap wider than 6 cm⁻¹.", "The displacements are rough, since they rest on long waves that slide layers, chains or molecules past one another.", "The forces are those of its calculated ferromagnetic order at 0 K.", "The remaining notes are on the crystal's structure and ground state.", "The magnetic order is undecided, since the lowest states are too close to rank with confidence."]}, "run_times": {"this_property": ["r²SCAN+rVV10 single point, 64 runs (spin-polarised): from 36 s (17 atoms, 200 k-points) to 13 min (34 atoms, 100 k-points) on 16 vCPUs, summing to 7.4 h.", "PBEsol+U single point, 4 runs (17 atoms, spin-polarised): from 10 s (25 k-points, light settings) to 23 s (49 k-points) on 4 vCPUs (AMD EPYC), summing to 65 s.", "PBEsol+U single point (17 atoms, 200 k-points, spin-polarised): 29 s on 16 vCPUs (AMD EPYC).", "PBEsol+U search for the lowest filling of the orbitals, 2 runs (17 atoms, 16 k-points, spin-polarised, light settings): 39 to 61 s each on 4 vCPUs (AMD EPYC).", "PBEsol+U relaxation, 2 runs (17 atoms, spin-polarised): 21 s (100 k-points, 4 steps) and 23 s (49 k-points, 8 steps) on 16 vCPUs (AMD EPYC).", "PBEsol+U single point with band energies, 3 runs (17 atoms, 100 k-points, spin-polarised): from 13 s (bands at 3 k-points) to 23 s (bands at 35 k-points) on 16 vCPUs (AMD EPYC), summing to 51 s.", "phonopy, phonon spectrum and thermal properties from given force constants (17 atoms): 2 s on 4 vCPUs (AMD EPYC).", "phonopy, phonon density of states from given force constants (17 atoms): 2 s on 4 vCPUs (AMD EPYC).", "phonopy, phonon dispersion from given force constants (17 atoms): 2 s on 4 vCPUs (AMD EPYC).", "Together these used 119 vCPU-hours."]}}